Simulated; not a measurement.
{"formula": "SrMg5P4", "space_group": "P-3m1", "property": "surface energy and band edges", "of": {"face": "(0 0 0 1)", "termination": "half a plane of Mg, with P at 1.53 Å beneath it as cut"}, "method": {"name": "r²SCAN on a slab, with HSE06 for the band edges that are marked so", "program": "dft", "known_error": "In our tests on ten faces, ionisation energies were on average 0.4 eV off in HSE06 and 0.8 in r²SCAN, and up to 1.1 and 1.7 too low (MgO), and seven faces' affinities 0.3 and 0.4 eV off on average, and up to 0.9 and 1.2; the surface energy is untested."}, "notes": ["The cut leaves half of one plane on each side, and a face that ends in a whole plane can have very different values.", "The cut breaks 19.4 Mg–P (2.88 Å) bonds per nm², for the two new faces together.", "The slab is bare and stoichiometric. A learned potential (PET-OMat) chose its cut and starting positions, from which r²SCAN relaxed it, with its middle held. A reconstruction may have been missed.", "The remaining notes are on the crystal's structure and ground state.", "The gap in r²SCAN is typically 20 to 30% too narrow, by our tests."], "values": {"surface_energy_J_per_m2": 0.62, "ionisation_energy_eV": 3.94, "electron_affinity_eV": 2.33, "ionisation_energy_hse06_eV": 4.17, "electron_affinity_hse06_eV": 2.26, "gap_at_face_eV": 1.61, "tensile_surface_stress_averaged_over_directions_N_per_m": -1.8, "outer_atoms_move_out_from_slab_middle_A": {"Mg": -0.74}}, "structure": {"cell": {"a": 4.221, "c": 13.795}, "sites": [["Sr", "1a", 0, 0, 0], ["Mg", "1b", 0, 0, 0.5], ["Mg", "2d", "1/3", "2/3", 0.1974], ["Mg", "2d", "1/3", "2/3", 0.666], ["P", "2d", "1/3", "2/3", 0.3894], ["P", "2d", "1/3", "2/3", 0.8585]], "relaxed_in": "r²SCAN", "starting_structure": "a calculated one, made by putting other elements into a structure from the Materials Project or the Crystallography Open Database and relaxing it with the learned potential PET-OMat", "slab": {"atoms": 40, "thickness_A": 27.6, "surface_cell": {"a": 4.22, "b": 7.31, "gamma": 90.0}}}, "ground_state": {"method": "r²SCAN", "program": "dft", "energy_above_hull_meV_per_atom": 25, "magnetic_order": "none"}, "run_times": {"this_property": ["The learned potential PET-OMat, first guess at the structure, which DFT may not use (10 atoms): 7 s on 4 vCPUs (Intel Xeon).", "The learned potential PET-OMat, screening and relaxations of candidate slabs, 3 runs (at most 128 atoms): from 18 s (1 face) to 4.9 min (13 faces) on 16 vCPUs, summing to 5.9 min.", "r²SCAN relaxation in a fixed cell, 8 runs (cell with vacuum): from 16 s (20 atoms, 12 k-points, 4 steps) to 1.7 min (100 atoms, 4 k-points, 5 steps) on 16 vCPUs (Intel Xeon), summing to 6.4 min.", "r²SCAN single point, 8 runs (cell with vacuum): from 13 s (30 atoms, 10 k-points) to 1.8 min (100 atoms, 6 k-points) on 16 vCPUs (Intel Xeon), summing to 5.0 min.", "r²SCAN single point, 8 runs: from 15 s (10 atoms, 70 k-points) to 36 s (40 atoms, 3 k-points, cell with vacuum) on 4 vCPUs (Intel Xeon), summing to 2.9 min.", "r²SCAN single point with band energies, 4 runs (cell with vacuum): from 49 s (50 atoms, 10 k-points, bands at 21 k-points) to 2.9 min (100 atoms, 6 k-points, bands at 17 k-points) on 16 vCPUs (Intel Xeon), summing to 6.0 min.", "r²SCAN single point with band energies, 2 runs (10 atoms, bands at 1 k-point): 7 s (36 k-points) and 8 s (72 k-points) on 4 vCPUs (Intel Xeon).", "HSE06 single point (10 atoms, 72 k-points): 11 s on 16 vCPUs (AMD EPYC).", "HSE06 single point, 4 runs (cell with vacuum): from 24 s (20 atoms, 6 k-points) to 2.6 min (60 atoms, 2 k-points) on 16 vCPUs (Intel Xeon), summing to 4.9 min.", "Together these used 7.8 vCPU-hours.", "These runs were for 4 cuts of its faces together."]}}